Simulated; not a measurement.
{"formula": "Mn5Co6Ge", "space_group": "Immm", "property": "magnetic ground state among collinear orders", "method": {"name": "r²SCAN", "program": "dft", "known_error": "On metals of V to Ni other than oxides and halides in our tests, it told rightly whether a magnet has a net moment or is an antiferromagnet in 82 of 96, made strong magnets' net moments 14% too large on average, and gave moments to 13 of 22 that have no magnetic order. Its competing phases and elements may have used one too. Put on one zero, their energies agreed within 0.13 meV per atom in nine of ten, but about one magnetic run in fifty ended in another state."}, "notes": ["The moments are spins alone, and a site's is that within a sphere whose radius is about 0.4 of its atom's shortest bond.", "A label such as Mn1 counts that element's sites, in the structure's order.", "The polarisation is averaged over about 0.1 eV.", "r²SCAN puts the magnetic metals Cr, Fe and Co too low in energy beside many of their compounds, so one that has been made can seem unstable, most of all where that element is among its competing phases.", "r²SCAN can give a metal moments that are too large, or that the real one lacks, and can choose the wrong order.", "r²SCAN's large moments on Mn made several metals' volumes over 5% too large in our tests."], "caution": "Some of these results are doubtful; see the notes after them.", "values": {"magnetic_order": "ferromagnetic", "kind_of_order_is_decided_in_this_method": true, "net_moment_μB_per_formula_unit": 21.0, "magnetisation_T": 1.78, "site_moments_μB": {"Mn1": 3.09, "Mn2": 3.02, "Mn3": 3.07, "Co1": 0.96, "Co2": 1.17, "Ge": -0.08}, "spin_polarisation_at_fermi_level_percent": 99, "whole_band_gap_of_the_insulating_spin_eV": 0.98, "list_of_orders": [{"order": "parallel spins", "energy_meV_per_magnetic_atom": 0}, {"order": "spins opposed in none of the Co1–Mn1 pairs at 2.46 Å, 1/3 of the Co2–Mn2 pairs at 2.46 Å and none of the Co1–Mn3 pairs at 2.46 Å (1.3 μB on Co)", "energy_meV_per_magnetic_atom": 66}, {"order": "spins opposed in all of the Co1–Mn1 pairs at 2.46 Å, none of the Co2–Mn2 pairs at 2.46 Å and none of the Co1–Mn3 pairs at 2.46 Å", "energy_meV_per_magnetic_atom": 70}]}, "structure": {"cell": {"a": 4.013, "b": 5.69, "c": 12.062}, "sites": [["Mn", "2a", 0, 0, 0], ["Mn", "4i", 0, 0, 0.3332], ["Mn", "4j", 0.5, 0, 0.1667], ["Co", "4h", 0, 0.251, 0.5], ["Co", "8l", 0, 0.2497, 0.1672], ["Ge", "2d", 0.5, 0, 0.5]], "relaxed_in": "r²SCAN", "starting_structure": "a calculated one from the Alexandria database"}, "ground_state": {"method": "r²SCAN", "program": "dft", "energy_above_hull_meV_per_atom": 46}, "notes_on_the_results": {"notes": ["By their coarse meshes of k-points, the list's energies can be several meV off.", "This is the lowest state found from 35 collinear starts. The list's distances and energies, per Mn or Co atom, are from rougher runs with fewer k-points, on the structure relaxed from parallel spins. With the two compared states relaxed and with the full k-points, the best other state lies 50 meV per Mn or Co atom higher. The list leaves out further states, from +100 up.", "It is a half-metal, with its gap in the minority spin."]}}